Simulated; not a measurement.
{"formula": "RaHfTeO6", "space_group": "P-31c", "property": "refractive index and optical absorption", "method": {"name": "r²SCAN by independent particles, moved to HSE06's gap, without excitons, local fields, phonons or spin–orbit coupling", "program": "dft", "known_error": "In our tests on 54 crystals with direct gaps over 1.2 eV, it missed the refractive index measured below the gap by 3% on average, while Abbe numbers were about a quarter too high, and absorption near the edge was often only half the measured."}, "notes": ["If p, d or f levels of Te form a band edge, spin–orbit coupling mixes them, which can brighten a weak or forbidden transition, though not one that parity forbids, and can shrink the spread between polarisations.", "The remaining notes are on the crystal's structure and ground state.", "Nearly all the compounds of Ra from which the hull is built are copies of like elements' compounds, so a missing competing phase is likelier than usual.", "The gap in r²SCAN is typically 20 to 30% too narrow, by our tests."], "caution": "Some of these results are doubtful; see the notes after them.", "structure": {"cell": {"a": 5.436, "c": 11.746}, "sites": [["Ra", "2b", 0, 0, 0], ["Hf", "2c", "1/3", "2/3", 0.25], ["Te", "2d", "2/3", "1/3", 0.25], ["O", "12i", 0.021, 0.4006, 0.6555]], "relaxed_in": "r²SCAN", "starting_structure": "a guess, made by putting other elements into another crystal's structure, with its cell estimated from like compounds, by learned potentials and a fit to DFT's volumes"}, "values": {"refractive_index_at_long_wavelengths": 1.81, "electronic_permittivity": 3.28, "refractive_index_at_589_nm": 1.84, "refractive_index_at_589_nm_by_polarisation": {"across c": 1.86, "along c": 1.8}, "birefringence_at_long_wavelengths": 0.054, "birefringence_at_589_nm": 0.059, "abbe_number": 44, "onset_of_direct_absorption_at_1_per_μm_eV": 5.03, "onset_above_band_gap_eV": 0.6, "onset_of_direct_absorption_at_10_per_μm_eV": 5.68, "direct_absorption_at_589_nm_per_μm": 0, "efficiency_of_an_ideal_solar_cell_0.5_μm_thick_by_direct_absorption_percent": 0.0}, "ground_state": {"method": "r²SCAN", "program": "dft", "energy_above_hull_meV_per_atom": 0, "magnetic_order": "none"}, "notes_on_the_results": {"notes": ["Every transition is moved up by 1.09 eV, which makes the least direct gap 4.44 eV, as in HSE06. That is also its band gap.", "The transition across r²SCAN's least direct gap, at Γ, is weak: its Kane energy 2|p|²/m is 0.32 eV, as a mean over polarisations (0.00 across c and 0.97 along c). The first transition at that point whose mean Kane energy is 1 eV or more lies 1.20 eV higher.", "Direct absorption that is under 1 per μm, but can still matter in a thick piece, begins at the least direct gap of 4.44 eV.", "Some polarisation reaches 1 per μm at 4.54 eV, and at 5.18 eV all of them do, a spread of 0.64 eV. By axis, it is first reached at 5.18 eV across c and 4.54 eV along c.", "Up to 11 eV, the mean ε₂, smoothed by 0.1 eV, has peaks of 2.2 at 6.1 eV, 3.4 at 8.8 eV and 5.4 at 10.2 eV.", "Spin–orbit coupling, which is left out, narrows the least direct gap by 0.07 eV, and may move the onsets by as much.", "The onsets share the error of HSE06's gap. In our tests on crystals other than halides to which it gave 4 to 6 eV, HSE06 missed 14 measured band gaps by 0.4 eV on average, nearly always too narrow, and 28 edges of absorption by as much, either way."]}, "run_times": {"this_property": ["HSE06 single point (18 atoms, 32 k-points): 18 s on 16 vCPUs (AMD EPYC).", "r²SCAN single point with independent-particle optics, 2 runs (18 atoms, 75 k-points): 53 s (1 k-point for the optics, 51 empty bands) and 18 min (81 empty bands, k·p interpolation between the k-points) on 4 vCPUs (Intel Xeon).", "Together these used 79 vCPU-minutes."]}}